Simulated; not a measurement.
{"material": "Fm-3m Rh(111) on P6₃/mmc Cr₂AlC(0001)", "family": "joints between two conductors", "design": {"substrate": "Cr2AlC", "film": "Rh", "fit": 1}, "method": "One abrupt interface between two stoichiometric slabs in vacuum, at 0 K, with the film strained to the substrate. Indices are on the axes of each space group's standard setting. Each crystal was relaxed beforehand in r²SCAN+rVV10 in VASP. The learned potential PET-MAD ranked its faces and endings, and with D3 chose the arrangement, and but for magnetic metals and some other magnets set the film's thinning and inner displacements and each slab's far face, which DFT holds as they are. r²SCAN+rVV10 in our DFT code (PAW, 480 eV, dipole correction) relaxed up to 6 Å on each side of the interface, and the same atoms of each slab alone, for up to three pairs of endings. The values are those of the pair with the highest work of separation less the cost of its two cuts, which is the potential's less what the bare slabs gain in DFT.", "check_against_measurements": {"summary": "The works were compared with published values for 30 pairs. The 6 pairs of solid elements, whose values rest on estimated surface energies, were 0.27 J/m² off (root mean square), but the 24 of a metal on a carbide, nitride or boride, mostly measured as liquid drops and then raised by 28% (the median by which the solid metals' calculated surface energies exceed their liquids' measured surface tensions), were 1.3 J/m² too high on average, and their differences hardly beat predicting none (1.15 against 1.26 J/m²). The work functions of 41 faces, nearly all of elements, were 0.31 eV off, and 0.11 eV too low on average. Works between other compounds, and the distance, are unchecked. About a fifth of the library was added after this comparison: most of its magnets, ordered alloys and semimetals, every crystal of over 24 atoms, and those with Pr, Nd or a noble gas.", "properties": {"work of separation": {"bar": "missed, with an error in a change of 1.18 J/m², against a bar of 0.45 and 1.44 for predicting no change", "least_change_taken_as_resolved": "1.45 J/m²"}, "contact potential": {"bar": "missed, with an error in a change of 0.41 eV, against a bar of 0.30 and 0.82 for predicting no change", "least_change_taken_as_resolved": "0.45 eV"}}}, "warnings": ["Cr₂AlC is taken to have no magnetic order, and so has no spin here, whether or not r²SCAN would give it a moment.", "Nothing tests how far the two crystals would react in time, or whether this interface could be grown. Other faces, endings or oxygen contents can give very different values."], "substrate": {"formula": "Cr2AlC", "space_group": "P6_3/mmc", "lattice_lengths_A": [2.824, 2.824, 12.603], "face": "(0001)", "cells_in_the_ending": 1, "outer_planes_before_relaxing": "Cr, C at 1.1 Å, Cr at 2.1 Å", "on_the_relaxed_bare_face": "each element's outermost atom lies at a depth of 0.0 Å for Cr, 1.0 Å for C and 4.2 Å for Al", "bare_work_function_eV": 4.72}, "film": {"formula": "Rh", "space_group": "Fm-3m", "lattice_lengths_A": [3.795, 3.795, 3.795], "face": "(111)", "cells_in_the_ending": 1, "outer_planes_before_relaxing": "Rh, Rh at 2.2 Å", "note": "The lattice lengths are the unstrained crystal's, and the bare levels the strained film's.", "bare_work_function_eV": 5.2}, "fit": "13 cells of Rh(111) on 12 of Cr₂AlC(0001), with [13-4] along [1-100], in 82.9 Å² and 174 atoms; the film is strained by +1.1% and +1.1% in the plane and −0.4% along its normal", "values": {"work_of_separation_J_per_m2": 5.6, "shortest_distance_across_A": 2.24, "contact_potential_eV": 0.47}, "standard_errors": {}, "definitions": {"work_of_separation_J_per_m2": "The energy to part the interface into two relaxed slabs, with the film still strained.", "shortest_distance_across_A": "The shortest distance between an atom of the substrate and one of the film.", "contact_potential_eV": "The film's work function less the substrate's, on the bare faces that join."}, "search": ["the learned potential PET-MAD, with D3's dispersion, relaxed 32 placings of 2 pairs of endings, and has a work of separation of 5.82 J/m² for this one", "Cr₂AlC ends, before relaxing and in one cell of its face, in Cr, C at 1.1 Å, Cr at 2.1 Å"], "other_endings": ["in the same DFT with Cr₂AlC ending in Al, Cr at 2.1 Å, which ranks 0.20 J/m² behind: contact potential +0.70 eV and work of separation 5.37 J/m², with a bare work function of 4.49 eV for Cr₂AlC and Rh–Al nearest across (its joined cell's furthest atom, of Al, moved 0.19 Å)"], "bonding": "shortest distance across 2.24 Å (Rh–Cr, the film's atom first); contacts within 1.17 times their covalent radii and 0.7 Å of both atoms' shortest: Rh–Cr 37.4 per nm² at 2.24–2.99 Å", "structure": {"cell_A": [[0.0, 9.783, 0.0], [-8.473, -4.892, 0.0], [0.0, 0.0, 38.4]], "symbols": "Al Cr C Cr Al Cr C Cr Al Cr C Cr Al Cr C Cr Al Cr C Cr Al Cr C Cr Al Cr C Cr Al Cr C Cr Al Cr C Cr Al Cr C Cr Al Cr C Cr Al Cr C Cr Al Cr C Cr Al Cr C Cr Al Cr C Cr Al Cr C Cr Al Cr C Cr Al Cr C Cr Al Cr C Cr Al Cr C Cr Al Cr C Cr Al Cr C Cr Al Cr C Cr Al Cr C Cr Rh Rh Rh Rh Rh Rh Rh Rh Rh Rh Rh Rh Rh Rh Rh Rh Rh Rh Rh Rh Rh Rh Rh Rh Rh Rh Rh Rh Rh Rh Rh Rh Rh Rh Rh Rh Rh Rh Rh Rh Rh Rh Rh Rh Rh Rh Rh Rh Rh Rh Rh Rh Rh Rh Rh Rh Rh Rh Rh Rh Rh Rh Rh Rh Rh Rh Rh Rh Rh Rh Rh Rh Rh Rh Rh Rh Rh Rh", "substrate_atoms": 96, "positions_from_the_learned_potential_A": [[-7.07, -0.81, 7.39], [-5.65, -1.63, 9.57], [-7.06, -2.44, 10.62], [-7.06, -0.81, 11.71], [-5.65, -1.62, 13.8], [-7.05, -0.83, 15.93], [-7.02, -2.46, 16.99], [-5.57, -1.63, 18.08], [-4.24, -0.81, 7.39], [-2.82, -1.63, 9.57], [-4.24, -2.44, 10.62], [-4.24, -0.81, 11.71], [-2.83, -1.63, 13.8], [-4.22, -0.79, 15.92], [-4.22, 7.33, 16.95], [-2.81, 8.14, 18.06], [-5.65, 1.64, 7.39], [-4.24, 0.82, 9.57], [-5.65, 0.0, 10.62], [-5.65, 1.63, 11.71], [-4.24, 0.82, 13.81], [-5.64, 1.64, 15.93], [-5.63, 0.0, 17.01], [-4.2, 0.87, 18.08], [-7.07, 4.08, 7.39], [-5.65, 3.26, 9.57], [-7.06, 2.45, 10.62], [-7.06, 4.08, 11.71], [-5.66, 3.26, 13.81], [-7.09, 4.07, 15.92], [-7.08, 2.45, 17.02], [-5.69, 3.32, 18.07], [-2.83, 1.64, 7.39], [-1.41, 0.82, 9.57], [-2.82, 0.0, 10.62], [-2.82, 1.63, 11.71], [-1.41, 0.82, 13.81], [-2.81, 1.63, 15.92], [-2.83, 0.01, 17.01], [-1.41, 0.82, 18.11], [-4.24, 4.08, 7.39], [-2.82, 3.26, 9.57], [-4.24, 2.45, 10.62], [-4.24, 4.08, 11.71], [-2.82, 3.26, 13.8], [-4.24, 4.07, 15.9], [-4.25, 2.48, 17.0], [-2.82, 3.26, 18.07], [-5.65, -3.26, 7.39], [-4.24, 5.71, 9.57], [-5.65, 4.9, 10.62], [-5.65, -3.26, 11.71], [-4.24, 5.71, 13.79], [-5.65, -3.26, 15.9], [-5.65, 4.9, 16.96], [-4.24, 5.71, 18.07], [-0.0, 1.64, 7.39], [-7.06, -4.07, 9.57], [-0.0, 0.0, 10.62], [-8.47, -3.26, 11.71], [-7.07, -4.08, 13.8], [-0.0, 1.62, 15.92], [-0.01, 9.77, 17.0], [-7.08, -4.07, 18.07], [-1.42, 4.08, 7.39], [-0.0, 3.26, 9.57], [-1.41, 2.45, 10.62], [-1.41, 4.08, 11.71], [-8.47, -1.63, 13.81], [-1.4, 4.05, 15.92], [-1.4, 2.45, 17.0], [-8.43, -1.7, 18.09], [-2.83, 6.53, 7.39], [-1.41, 5.71, 9.57], [-2.82, 4.9, 10.62], [-2.82, 6.52, 11.71], [-1.41, 5.7, 13.8], [-2.82, 6.51, 15.89], [-2.84, 4.88, 16.95], [-1.45, 5.63, 18.07], [-0.0, 6.53, 7.39], [-7.06, 0.82, 9.57], [-0.0, 4.9, 10.62], [-8.47, 1.63, 11.71], [-7.06, 0.81, 13.82], [-0.01, 6.51, 15.93], [-8.47, -0.02, 17.02], [-7.06, 0.81, 18.05], [-1.42, -0.81, 7.39], [-0.0, 8.16, 9.57], [-1.41, 7.34, 10.62], [-1.41, -0.81, 11.71], [-0.01, 8.15, 13.81], [-1.42, -0.81, 15.91], [-1.44, 7.31, 16.99], [-0.07, 8.14, 18.09], [-1.67, 5.0, 31.01], [-0.15, 5.37, 28.89], [-1.23, 6.5, 26.73], [-1.68, 5.0, 24.55], [-0.17, 5.39, 22.41], [-1.22, 6.55, 20.21], [-3.62, 3.11, 31.01], [-2.11, 3.49, 28.89], [-3.19, 4.62, 26.73], [-3.63, 3.11, 24.55], [-2.11, 3.47, 22.39], [-3.2, 4.64, 20.15], [-1.02, 2.36, 31.01], [-7.97, -2.15, 28.89], [-0.58, 3.87, 26.73], [-1.03, 2.36, 24.57], [-8.01, -2.15, 22.4], [-0.65, 3.93, 20.21], [-5.58, 1.23, 31.01], [-4.06, 1.61, 28.89], [-5.14, 2.74, 26.73], [-5.58, 1.23, 24.56], [-4.03, 1.57, 22.4], [-5.11, 2.7, 20.22], [-2.97, 0.48, 31.01], [-1.45, 0.86, 28.89], [-2.54, 1.99, 26.73], [-2.97, 0.47, 24.56], [-1.45, 0.86, 22.4], [-2.57, 1.94, 20.16], [-0.36, 9.51, 31.01], [-7.32, 5.0, 28.89], [-8.4, -3.66, 26.73], [-0.36, 9.52, 24.56], [-7.32, 5.02, 22.4], [-8.41, -3.62, 20.15], [-7.53, -0.65, 31.01], [-6.02, -0.27, 28.89], [-7.1, 0.86, 26.73], [-7.54, -0.64, 24.56], [-6.03, -0.3, 22.41], [-7.11, 0.87, 20.25], [-4.93, -1.4, 31.01], [-3.41, -1.03, 28.89], [-4.49, 0.11, 26.73], [-4.92, -1.41, 24.55], [-3.38, -1.03, 22.39], [-4.51, 0.02, 20.22], [-2.32, 7.63, 31.01], [-0.8, 8.01, 28.89], [-1.89, -0.65, 26.73], [-2.31, 7.63, 24.55], [-0.78, 8.05, 22.4], [-1.84, -0.66, 20.16], [-8.19, 1.99, 31.01], [-6.67, 2.36, 28.89], [-7.75, 3.49, 26.73], [-8.18, 1.99, 24.55], [-6.64, 2.37, 22.41], [-7.67, 3.52, 20.22], [-6.88, -3.28, 31.01], [-5.36, -2.91, 28.89], [-6.45, -1.77, 26.73], [-6.88, -3.27, 24.55], [-5.38, -2.92, 22.38], [-6.5, -1.78, 20.21], [-4.28, 5.75, 31.01], [-2.76, 6.12, 28.89], [-3.84, 7.26, 26.73], [-4.27, 5.75, 24.54], [-2.75, 6.14, 22.38], [-3.86, 7.23, 20.14], [-6.23, 3.87, 31.01], [-4.71, 4.24, 28.89], [-5.8, 5.37, 26.73], [-6.22, 3.88, 24.55], [-4.69, 4.23, 22.38], [-5.76, 5.37, 20.15]], "relaxed_positions_A": [[-7.07, -0.81, 7.39], [-5.65, -1.63, 9.57], [-7.06, -2.44, 10.62], [-7.06, -0.81, 11.71], [-5.65, -1.62, 13.78], [-7.04, -0.82, 15.9], [-7.03, -2.45, 16.95], [-5.57, -1.64, 18.01], [-4.24, -0.81, 7.39], [-2.82, -1.63, 9.57], [-4.24, -2.44, 10.62], [-4.24, -0.81, 11.71], [-2.82, -1.62, 13.78], [-4.22, -0.79, 15.89], [-4.22, 7.33, 16.91], [-2.81, 8.12, 18.0], [-5.65, 1.64, 7.39], [-4.24, 0.82, 9.57], [-5.65, 0.0, 10.62], [-5.65, 1.63, 11.71], [-4.24, 0.82, 13.79], [-5.65, 1.65, 15.91], [-5.63, 0.01, 16.99], [-4.19, 0.85, 18.02], [-7.07, 4.08, 7.39], [-5.65, 3.26, 9.57], [-7.06, 2.45, 10.62], [-7.06, 4.08, 11.71], [-5.66, 3.26, 13.79], [-7.09, 4.08, 15.9], [-7.07, 2.45, 17.0], [-5.67, 3.33, 18.01], [-2.83, 1.64, 7.39], [-1.41, 0.82, 9.57], [-2.82, 0.0, 10.62], [-2.82, 1.63, 11.71], [-1.41, 0.82, 13.79], [-2.81, 1.63, 15.88], [-2.82, -0.0, 16.96], [-1.41, 0.82, 18.04], [-4.24, 4.08, 7.39], [-2.82, 3.26, 9.57], [-4.24, 2.45, 10.62], [-4.24, 4.08, 11.71], [-2.82, 3.26, 13.78], [-4.25, 4.08, 15.86], [-4.25, 2.48, 16.95], [-2.85, 3.27, 18.0], [-5.65, -3.26, 7.39], [-4.24, 5.71, 9.57], [-5.65, 4.9, 10.62], [-5.65, -3.26, 11.71], [-4.24, 5.71, 13.77], [-5.64, -3.25, 15.86], [-5.65, 4.92, 16.92], [-4.24, 5.72, 18.01], [-0.0, 1.64, 7.39], [-7.06, -4.07, 9.57], [-0.0, 0.0, 10.62], [-8.47, -3.26, 11.71], [-7.06, -4.08, 13.78], [-0.01, 1.62, 15.88], [-0.0, 9.78, 16.97], [-7.05, -4.05, 18.01], [-1.42, 4.08, 7.39], [-0.0, 3.26, 9.57], [-1.41, 2.45, 10.62], [-1.41, 4.08, 11.71], [-8.46, -1.63, 13.79], [-1.4, 4.05, 15.89], [-1.41, 2.45, 16.97], [-8.46, -1.67, 18.02], [-2.83, 6.53, 7.39], [-1.41, 5.71, 9.57], [-2.82, 4.9, 10.62], [-2.82, 6.52, 11.71], [-1.4, 5.7, 13.78], [-2.82, 6.51, 15.85], [-2.84, 4.89, 16.91], [-1.46, 5.65, 18.0], [-0.0, 6.53, 7.39], [-7.06, 0.82, 9.57], [-0.0, 4.9, 10.62], [-8.47, 1.63, 11.71], [-7.06, 0.82, 13.8], [-0.01, 6.51, 15.9], [-8.47, -0.02, 16.98], [-7.06, 0.81, 17.99], [-1.42, -0.81, 7.39], [-0.0, 8.16, 9.57], [-1.41, 7.34, 10.62], [-1.41, -0.81, 11.71], [-0.0, 8.15, 13.79], [-1.41, -0.8, 15.88], [-1.43, 7.31, 16.94], [-0.05, 8.16, 18.02], [-1.67, 4.99, 30.98], [-0.15, 5.37, 28.86], [-1.24, 6.5, 26.7], [-1.68, 5.0, 24.52], [-0.16, 5.38, 22.36], [-1.24, 6.57, 20.18], [-3.63, 3.11, 30.98], [-2.11, 3.49, 28.86], [-3.19, 4.62, 26.7], [-3.63, 3.12, 24.52], [-2.12, 3.46, 22.35], [-3.17, 4.67, 20.11], [-1.02, 2.36, 30.98], [-7.97, -2.16, 28.86], [-0.58, 3.87, 26.7], [-1.03, 2.37, 24.54], [-8.02, -2.15, 22.36], [-0.64, 3.94, 20.16], [-5.58, 1.23, 30.98], [-4.06, 1.61, 28.86], [-5.15, 2.74, 26.7], [-5.58, 1.23, 24.52], [-4.04, 1.57, 22.36], [-5.08, 2.7, 20.18], [-2.97, 0.48, 30.98], [-1.46, 0.85, 28.86], [-2.54, 1.99, 26.7], [-2.97, 0.47, 24.54], [-1.45, 0.86, 22.37], [-2.56, 1.96, 20.13], [-0.37, 9.51, 30.98], [-7.32, 4.99, 28.86], [-8.41, -3.66, 26.7], [-0.35, 9.52, 24.53], [-7.33, 5.02, 22.35], [-8.42, -3.63, 20.13], [-7.54, -0.65, 30.98], [-6.02, -0.28, 28.86], [-7.1, 0.86, 26.7], [-7.54, -0.64, 24.52], [-6.03, -0.29, 22.36], [-7.11, 0.87, 20.22], [-4.93, -1.4, 30.98], [-3.41, -1.03, 28.86], [-4.49, 0.1, 26.7], [-4.93, -1.41, 24.51], [-3.39, -1.02, 22.35], [-4.53, 0.01, 20.17], [-2.32, 7.63, 30.98], [-0.8, 8.0, 28.86], [-1.89, -0.65, 26.7], [-2.31, 7.63, 24.52], [-0.78, 8.04, 22.36], [-1.86, -0.65, 20.14], [-8.19, 1.98, 30.98], [-6.67, 2.36, 28.86], [-7.75, 3.49, 26.7], [-8.18, 2.0, 24.52], [-6.65, 2.37, 22.37], [-7.65, 3.52, 20.17], [-6.88, -3.28, 30.98], [-5.37, -2.91, 28.86], [-6.45, -1.78, 26.7], [-6.88, -3.27, 24.52], [-5.39, -2.91, 22.34], [-6.51, -1.81, 20.17], [-4.28, 5.75, 30.98], [-2.76, 6.12, 28.86], [-3.84, 7.25, 26.7], [-4.27, 5.75, 24.5], [-2.75, 6.14, 22.34], [-3.88, 7.23, 20.11], [-6.23, 3.86, 30.98], [-4.71, 4.24, 28.86], [-5.8, 5.37, 26.7], [-6.22, 3.88, 24.52], [-4.7, 4.22, 22.34], [-5.74, 5.35, 20.12]], "largest_force_eV_per_A": 0.048}, "run_times": ["structure search with the learned potential PET-MAD and D3 (174 atoms): 210 s on 16 vCPUs (AMD EPYC).", "r²SCAN+rVV10 relaxation of a slab in our DFT code, 5 runs (78 to 174 atoms): 44 to 432 s each on 16 vCPUs (AMD EPYC).", "r²SCAN+rVV10 single point of a slab in our DFT code, 5 runs (78 to 174 atoms): 93 to 677 s each on 16 vCPUs (AMD EPYC, Intel Xeon)."]}